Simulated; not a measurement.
{"formula": "WO2", "space_group": "P4_2/mnm", "property": "Raman spectrum", "method": {"name": "harmonic modes at Γ, from force constants by displacements in r²SCAN+U", "program": "The DFT code, with our own scripts for the modes and their symmetries", "known_error": "In our tests on 8 metals, half of 23 measured Raman lines were met within 2.1%, but three were 13 to 15% off."}, "notes": ["The lines' areas aren't calculated.", "Scattering by magnons is left out.", "The k-points can move a metal's low modes far: in our tests a denser mesh raised one by half in one metal, and made a large imaginary one real in another.", "The values leave out spin–orbit coupling.", "The remaining notes are on the crystal's structure and ground state.", "The magnetic orders were compared without spin–orbit coupling, which is strong on W, and can change which is lowest.", "r²SCAN+U can choose the wrong magnetic order, or give one to a crystal that really has none."], "caution": "Some of these results are doubtful; see the notes after them.", "structure": {"cell": {"a": 4.649, "c": 3.243}, "sites": [["W", "2a", 0, 0, 0], ["O", "4f", 0.3038, 0.3038, 0]], "relaxed_in": "r²SCAN+U (U = 3 eV on W)", "starting_structure": "a calculated one from the Materials Project"}, "values": {"lines_allowed_by_symmetry": 4, "strongest_line_cm-1": null, "strongest_line_percent_of_area": null, "strongest_line_efficiency_1e-9_per_cm_per_sr": null, "total_efficiency_1e-9_per_cm_per_sr": null, "lines": [{"frequency_cm-1": 169, "symmetry": "B1g", "kinetic_energy_and_motion": "O 100%"}, {"frequency_cm-1": 455, "symmetry": "Eg", "kinetic_energy_and_motion": "O 100%; stretches W–O"}, {"frequency_cm-1": 651, "symmetry": "B2g", "kinetic_energy_and_motion": "O 100%; stretches W–O"}, {"frequency_cm-1": 657, "symmetry": "A1g", "kinetic_energy_and_motion": "O 100%; stretches W–O"}], "optical_modes_by_where_symmetry_allows_them": {"Raman": "A1g + B1g + B2g + Eg", "infrared": "A2u + 3Eu", "neither Raman nor infrared": "A2g + 2B1u"}}, "ground_state": {"method": "r²SCAN+U", "program": "dft", "energy_above_hull_meV_per_atom": 0, "magnetic_order": "ferromagnetic"}, "notes_on_the_results": {"notes": ["In r²SCAN+U the crystal has no gap, so any laser would be in resonance.", "A separate calculation of its harmonic spectrum, by frozen waves, found no imaginary mode at its own wavevectors.", "The remaining notes are on the crystal's structure and ground state.", "One compound that might be among its lowest competing phases, W₈O₂₁ (from the Materials Project, space group Pbam, with 116 atoms in its primitive cell), went uncalculated, so the energy above the hull may be too low.", "The lowest calculated mixture of competing phases rests on the fitted energy of W, with which that metal's compounds are usually off by 0.1 eV for each of its atoms, and seldom by over 0.3. Alloys and other metal-rich compounds of W are left out in r²SCAN+U, and one of them might lower the mixture.", "The gap depends on the magnetic order: on the k-points of the final runs in r²SCAN+U, an order with opposed spins at +19.4 meV per W has a gap of about 0.6 eV, where the given order has none.", "The crystal comes out as a metal with its U, which suits insulators: a U favours moments, and an order of charges or orbitals that would open a gap can be missed.", "A U works against bonds between atoms of Mo or W, and favours moments in their place: in our tests with r²SCAN, it removed the pairs of MoO₂'s measured structure, and took the real La₂Mo₂O₇ from 9 to 67 meV per atom above the hull. Here such atoms have moments and lie near enough to bond, so those moments, the structure and any gap may be false, and the crystal may seem more stable than it is."]}, "run_times": {"this_property": ["r²SCAN+U finite-difference Γ-point phonons with their ground state (6 atoms, 1,296 k-points, spin-polarised): 1.9 min on 16 vCPUs (AMD EPYC)."]}}